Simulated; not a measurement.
{"formula": "In2Mo3O12", "space_group": "Pbcn", "property": "Bader charges", "method": {"name": "r²SCAN, with Bader's analysis of the density", "program": "our DFT code", "known_error": "In our tests on over 100 crystals, our DFT code's and VASP's mean charges of an element differed by 0.01 e in the median, and by about 0.3 e at most, in perchlorates, where our DFT code's match a calculation with all the electrons."}, "notes": ["A Bader charge is not an oxidation state: in a salt it's usually smaller, and in an alloy it also counts how the atoms share the space.", "Our own script averages the atoms' charges, and gives any maximum of the density on a bond between two like atoms of a non-metal or metalloid to those atoms.", "The remaining notes are on the crystal's structure and ground state.", "In a wide-gap oxide of Ti, V, Nb, Ta, Mo or W, the gap in r²SCAN is typically 0 to 15% below the measured edge of absorption, by our tests."], "values": {"mean_charges_e": {"In": 2.14, "Mo": 2.78, "O": -1.05}, "mean_basin_volumes_Å3": {"In": 11.4, "Mo": 11.5, "O": 18.6}}, "structure": {"cell": {"a": 13.339, "b": 9.675, "c": 9.765}, "sites": [["In", "8d", 0.1192, 0.2492, 0.0372], ["Mo", "4c", 0, 0.9754, 0.25], ["Mo", "8d", 0.1457, 0.4, 0.3786], ["O", "8d", 0.0281, 0.3273, 0.4159], ["O", "8d", 0.056, 0.1282, 0.8767], ["O", "8d", 0.0928, 0.0814, 0.1759], ["O", "8d", 0.1409, 0.4195, 0.9029], ["O", "8d", 0.1757, 0.3669, 0.2057], ["O", "8d", 0.2364, 0.3268, 0.4877]], "relaxed_in": "r²SCAN", "starting_structure": "a calculated one from the Materials Cloud three-dimensional crystals database, as copied in the data set Massive Atomic Diversity"}, "ground_state": {"method": "r²SCAN", "program": "our DFT code", "energy_above_hull_meV_per_atom": 0, "magnetic_order": "none"}, "notes_on_the_results": {"notes": ["The basins leave out 11% of the cell, where the density is under 0.001 electrons per bohr³."]}, "run_times": {"this_property": ["Our DFT code, r²SCAN single point with Bader charges (68 atoms, 36 k-points): 44 s on 16 vCPUs (AMD EPYC)."]}}